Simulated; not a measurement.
{"formula": "Zn3Fe8GaO16", "space_group": "Pm", "property": "phonon spectrum", "method": {"name": "harmonic phonons by finite displacements in r²SCAN+U", "program": "The DFT code for the forces and phonopy 4.13 for the interpolation, with our own scripts for the force constants and sums", "known_error": "In our tests of r²SCAN on magnetic insulators, mostly with a U, the highest optical frequency at Γ, without any longitudinal shift, was typically 1% from the measured one and at worst 35% (17 crystals), and the entropy, which lacks the spins' part, up to 22% too low (4)."}, "notes": ["The force constants are from frozen waves at 8 distinct wavevectors, on a superlattice that is at least 11 Å across.", "The sums over the modes are given whether or not the crystal survives to each temperature, and leave out anharmonicity, thermal expansion and the spins' part.", "But for a few atoms, the crystal's cell is nearly 2 copies of a smaller one.", "The smaller cell's bands and phonon branches are folded into this one's zone, so a gap may be direct, or a state or mode lie at Γ, only by that folding.", "The forces are those of its calculated ferrimagnetic order at 0 K.", "An instability between the calculated wavevectors could be missed, as could a weak one to a uniform strain.", "The Debye temperature is that of a Debye spectrum with the same mean frequency, and can lie far from the usual one, which rests on the sound waves.", "The dispersion's lines are in the reciprocal axes of the conventional cell, and run from Γ up to the wave that doubles the primitive cell. A point with * is interpolated, which is least sure for the lowest branches, and can make a real mode imaginary. Without the LO–TO splitting, its longitudinal modes may be too low at ζ = 0, and any interpolated point is less sure.", "Wavevectors q are in the reciprocal axes of the conventional cell.", "The remaining notes are on the crystal's structure and ground state.", "In our tests on oxides, the gap in r²SCAN with a U missed measured ones by 0.5 eV on average, and was about as often too wide as too narrow.", "r²SCAN+U can choose the wrong magnetic order, or give one to a crystal that really has none.", "With a U, an order of the d orbitals can distort a crystal far more than it really does."], "caution": "Some of these results are doubtful; see the notes after them.", "values": {"has_imaginary_modes": false, "highest_frequency_cm-1": 681, "optical_frequencies_at_gamma_cm-1": [112, 117, 122, 123, 126, 126, 129, 151, 160, 161, 161, 165, 167, 169, 172, 184, 186, 187, 187, 201, 216, 231, 238, 241, 243, 269, 269, 286, 309, 319, 319, 324, 327, 327, 330, 335, 336, 339, 340, 347, 349, 351, 354, 358, 370, 373, 374, 385, 386, 389, 395, 404, 416, 424, 430, 434, 437, 450, 463, 472, 478, 480, 502, 504, 509, 515, 521, 525, 532, 535, 541, 570, 577, 578, 599, 603, 618, 623, 630, 660, 679], "frequencies_at_zone_boundary_cm-1": {"q = (0, 0, 1/2)": [72, 75, 77, 78, 126, 127, 129, 130, 133, 135, 141, 144, 148, 158, 167, 168, 171, 176, 176, 178, 188, 190, 199, 201, 205, 211, 221, 258, 296, 299, 303, 308, 313, 322, 324, 328, 328, 330, 335, 341, 342, 346, 349, 354, 360, 365, 367, 372, 376, 382, 382, 387, 391, 392, 397, 400, 427, 446, 452, 459, 461, 462, 470, 477, 487, 491, 497, 499, 503, 512, 531, 539, 553, 576, 578, 578, 582, 593, 597, 610, 627, 653, 657, 679], "q = (0, 1/2, 0)": [85, 87, 102, 105, 120, 128, 130, 131, 134, 137, 141, 156, 159, 162, 165, 169, 169, 178, 179, 186, 193, 200, 206, 226, 231, 244, 253, 260, 274, 288, 297, 300, 303, 305, 319, 324, 331, 332, 338, 338, 346, 347, 349, 351, 354, 361, 364, 372, 376, 377, 383, 383, 391, 398, 402, 420, 428, 445, 445, 451, 465, 470, 482, 489, 491, 491, 494, 507, 523, 523, 534, 535, 539, 552, 554, 572, 591, 616, 618, 624, 637, 644, 646, 675], "q = (1/2, 0, 0)": [87, 88, 101, 105, 125, 131, 134, 134, 137, 138, 148, 153, 156, 161, 163, 164, 171, 175, 179, 181, 194, 197, 205, 218, 221, 229, 248, 256, 283, 294, 296, 304, 306, 309, 312, 316, 327, 333, 341, 343, 346, 348, 349, 356, 361, 365, 367, 370, 372, 374, 381, 390, 395, 405, 405, 413, 440, 440, 454, 454, 456, 464, 480, 481, 484, 492, 496, 503, 506, 529, 534, 538, 549, 553, 576, 583, 592, 595, 608, 615, 627, 639, 653, 675], "q = (0, 1/2, 1/2)": [91, 92, 95, 101, 113, 117, 119, 120, 122, 122, 124, 156, 158, 158, 165, 167, 190, 190, 193, 196, 201, 203, 236, 239, 243, 246, 254, 254, 262, 268, 278, 294, 301, 307, 318, 322, 331, 335, 337, 340, 342, 348, 349, 352, 352, 359, 369, 371, 380, 383, 383, 388, 389, 393, 397, 410, 432, 442, 449, 449, 466, 471, 481, 483, 485, 489, 492, 497, 520, 526, 538, 540, 550, 551, 557, 571, 592, 600, 618, 638, 640, 647, 648, 678], "q = (1/2, 0, 1/2)": [91, 93, 95, 95, 114, 117, 118, 123, 124, 126, 154, 156, 157, 164, 165, 165, 175, 183, 186, 188, 197, 198, 229, 233, 237, 245, 247, 255, 256, 267, 296, 300, 307, 308, 310, 316, 326, 334, 338, 340, 342, 343, 347, 354, 362, 368, 369, 370, 380, 382, 387, 390, 394, 395, 398, 405, 442, 442, 451, 456, 460, 464, 472, 479, 486, 489, 492, 507, 513, 526, 532, 541, 552, 556, 576, 583, 593, 595, 600, 612, 635, 646, 656, 679], "q = (1/2, 1/2, 0)": [107, 107, 117, 119, 120, 122, 125, 133, 145, 158, 159, 162, 163, 164, 170, 175, 176, 176, 177, 186, 224, 224, 228, 236, 236, 239, 240, 250, 263, 272, 277, 282, 298, 310, 326, 327, 328, 331, 334, 338, 339, 343, 345, 354, 357, 365, 375, 375, 378, 384, 388, 395, 410, 413, 422, 427, 429, 440, 440, 449, 458, 477, 480, 497, 510, 513, 517, 520, 521, 522, 525, 529, 534, 540, 551, 566, 581, 614, 617, 621, 628, 631, 637, 660], "q = (1/2, 1/2, 1/2)": [114, 116, 123, 124, 126, 128, 133, 141, 142, 150, 153, 156, 157, 158, 162, 166, 167, 169, 172, 176, 225, 237, 244, 245, 248, 249, 252, 257, 257, 260, 261, 271, 300, 312, 321, 328, 329, 336, 337, 338, 342, 343, 348, 354, 355, 364, 368, 368, 377, 381, 385, 387, 418, 421, 422, 425, 430, 430, 436, 447, 461, 477, 486, 497, 505, 505, 508, 512, 522, 524, 530, 533, 539, 541, 550, 568, 587, 616, 617, 624, 631, 634, 636, 662]}, "dispersion_cm-1": {"(ζ, 0, 0)": {"ζ = 0": [0, 0, 0, 112, 117, 122, 123, 126, 126, 129, 151, 160, 161, 161, 165, 167, 169, 172, 184, 186, 187, 187, 201, 216, 231, 238, 241, 243, 269, 269, 286, 309, 319, 319, 324, 327, 327, 330, 335, 336, 339, 340, 347, 349, 351, 354, 358, 370, 373, 373, 385, 386, 389, 395, 404, 416, 424, 430, 434, 437, 450, 463, 472, 478, 480, 502, 504, 509, 515, 521, 525, 532, 535, 541, 570, 577, 578, 599, 603, 618, 623, 630, 660, 679], "ζ = 1/4*": [45, 55, 98, 114, 122, 124, 130, 130, 130, 133, 149, 152, 155, 163, 163, 167, 168, 171, 175, 180, 181, 195, 206, 227, 231, 232, 247, 259, 260, 270, 290, 312, 316, 320, 321, 325, 328, 330, 337, 337, 341, 343, 346, 348, 358, 361, 371, 371, 372, 379, 384, 390, 395, 395, 414, 418, 425, 430, 438, 442, 452, 466, 474, 476, 480, 497, 502, 509, 514, 523, 529, 534, 536, 557, 568, 577, 579, 597, 602, 618, 629, 637, 657, 678], "ζ = 1/2": [87, 88, 101, 105, 125, 131, 134, 134, 137, 138, 148, 153, 156, 161, 163, 164, 171, 175, 179, 181, 194, 197, 205, 218, 221, 229, 248, 256, 283, 294, 296, 304, 306, 309, 312, 316, 327, 333, 341, 343, 346, 348, 349, 356, 361, 365, 367, 370, 372, 374, 381, 390, 395, 405, 405, 413, 440, 440, 454, 454, 456, 464, 480, 481, 484, 492, 496, 503, 506, 529, 534, 538, 549, 553, 576, 583, 592, 595, 608, 615, 627, 639, 653, 675]}, "(0, ζ, 0)": {"ζ = 0": [0, 0, 0, 112, 117, 122, 123, 126, 126, 129, 151, 160, 161, 161, 165, 167, 169, 172, 184, 186, 187, 187, 201, 216, 231, 238, 241, 243, 269, 269, 286, 309, 319, 319, 324, 327, 327, 330, 335, 336, 339, 340, 347, 349, 351, 354, 358, 370, 373, 373, 385, 386, 389, 395, 404, 416, 424, 430, 434, 437, 450, 463, 472, 478, 480, 502, 504, 509, 515, 521, 525, 532, 535, 541, 570, 577, 578, 599, 603, 618, 623, 630, 660, 679], "ζ = 1/4*": [44, 57, 101, 110, 119, 125, 127, 131, 132, 136, 144, 145, 156, 160, 163, 167, 168, 174, 177, 183, 185, 193, 211, 233, 234, 237, 251, 258, 260, 268, 296, 308, 314, 318, 321, 324, 327, 332, 335, 338, 343, 345, 349, 351, 355, 359, 368, 371, 375, 380, 383, 386, 392, 396, 414, 419, 421, 432, 437, 441, 456, 462, 473, 478, 483, 498, 500, 511, 519, 524, 528, 531, 535, 543, 568, 575, 583, 594, 612, 628, 630, 637, 657, 678], "ζ = 1/2": [85, 87, 102, 105, 120, 128, 130, 131, 134, 137, 141, 156, 159, 162, 165, 169, 169, 178, 179, 186, 193, 200, 206, 226, 231, 244, 253, 260, 274, 288, 297, 300, 303, 305, 319, 324, 331, 332, 338, 338, 346, 347, 349, 351, 354, 361, 364, 372, 376, 377, 383, 383, 391, 398, 402, 420, 428, 445, 445, 451, 465, 470, 482, 489, 491, 491, 494, 507, 523, 523, 534, 535, 539, 552, 554, 572, 591, 616, 618, 624, 637, 644, 646, 675]}, "(0, 0, ζ)": {"ζ = 0": [0, 0, 0, 112, 117, 122, 123, 126, 126, 129, 151, 160, 161, 161, 165, 167, 169, 172, 184, 186, 187, 187, 201, 216, 231, 238, 241, 243, 269, 269, 286, 309, 319, 319, 324, 327, 327, 330, 335, 336, 339, 340, 347, 349, 351, 354, 358, 370, 373, 373, 385, 386, 389, 395, 404, 416, 424, 430, 434, 437, 450, 463, 472, 478, 480, 502, 504, 509, 515, 521, 525, 532, 535, 541, 570, 577, 578, 599, 603, 618, 623, 630, 660, 679], "ζ = 1/4*": [39, 41, 71, 100, 103, 125, 127, 128, 130, 132, 145, 159, 159, 164, 164, 166, 169, 173, 175, 186, 186, 194, 195, 213, 214, 222, 223, 254, 284, 285, 293, 310, 319, 321, 324, 327, 328, 330, 334, 341, 343, 348, 350, 350, 352, 357, 369, 373, 378, 381, 386, 387, 390, 395, 397, 411, 415, 435, 441, 450, 452, 462, 471, 475, 483, 497, 498, 502, 514, 514, 529, 537, 546, 550, 574, 577, 578, 598, 600, 615, 627, 643, 660, 680], "ζ = 1/2": [72, 75, 77, 78, 126, 127, 129, 130, 133, 135, 141, 144, 148, 158, 167, 168, 171, 176, 176, 178, 188, 190, 199, 201, 205, 211, 221, 258, 296, 299, 303, 308, 313, 322, 324, 328, 328, 330, 335, 341, 342, 346, 349, 354, 360, 365, 367, 372, 376, 382, 382, 387, 391, 392, 397, 400, 427, 446, 452, 459, 461, 462, 470, 477, 487, 491, 497, 499, 503, 512, 531, 539, 553, 576, 578, 578, 582, 593, 597, 610, 627, 653, 657, 679]}}, "density_of_states": {"bin_width_cm-1": 40, "percent_of_modes": [0, 1, 4, 11, 9, 5, 5, 6, 12, 10, 5, 7, 7, 6, 4, 5, 3, 0]}, "mean_frequency_cm-1": 349, "mean_frequency_by_element_cm-1": {"Zn": 183, "Fe": 242, "Ga": 238, "O": 441}, "debye_temperature_of_the_mean_frequency_K": 670, "widest_gap_cm-1": 0, "zero_point_energy_meV_per_atom": 65.0, "vibrational_free_energy_meV_per_atom": {"50 K": 65, "100 K": 64, "200 K": 56, "298 K": 41, "600 K": -42, "1000 K": -208}, "vibrational_entropy_J_per_K_mol_atoms": {"50 K": 0.8, "100 K": 3.7, "200 K": 11.4, "298 K": 18.3, "600 K": 33.5, "1000 K": 45.7}, "isochoric_heat_capacity_J_per_K_mol_atoms": {"50 K": 2.1, "100 K": 7.1, "200 K": 15.2, "298 K": 19.4, "600 K": 23.3, "1000 K": 24.3}, "isochoric_specific_heat_at_298_K_J_per_g_K": 0.56, "mean_on_site_force_constant_N_per_m": {"Zn": 157, "Fe": 235, "Ga": 300, "O": 199}, "rms_displacement_along_one_axis_at_298_K_Å": {"Zn": 0.074, "Fe": 0.069, "Ga": 0.063, "O": 0.071}, "rms_displacement_along_one_axis_at_0_K_Å": {"Zn": 0.041, "Fe": 0.04, "Ga": 0.036, "O": 0.053}, "rms_displacement_by_axis_at_298_K_Å": {"Zn": {"a": 0.074, "b": 0.073, "c": 0.074}, "Fe": {"a": 0.071, "b": 0.067, "c": 0.069}, "Ga": {"a": 0.063, "b": 0.063, "c": 0.061}, "O": {"a": 0.072, "b": 0.071, "c": 0.071}}}, "structure": {"cell": {"a": 5.955, "b": 5.998, "c": 8.425, "beta": 90.21}, "sites": [["Zn", "1a", 0, 0, 0], ["Zn", "1a", 0.4977, 0, 0.2443], ["Zn", "1b", 0.5027, 0.5, 0.4988], ["Fe", "1a", 0.2481, 0, 0.6207], ["Fe", "1a", 0.7437, 0, 0.6229], ["Fe", "1b", 0.2484, 0.5, 0.1243], ["Fe", "1b", 0.7488, 0.5, 0.1239], ["Fe", "2c", 0.4961, 0.2459, 0.8681], ["Fe", "2c", 0.9999, 0.2495, 0.3734], ["Ga", "1b", 0.9927, 0.5, 0.7452], ["O", "1a", 0.2254, 0, 0.3779], ["O", "1a", 0.269, 0, 0.8673], ["O", "1a", 0.729, 0, 0.8647], ["O", "1a", 0.7693, 0, 0.3834], ["O", "1b", 0.2308, 0.5, 0.3627], ["O", "1b", 0.2541, 0.5, 0.8748], ["O", "1b", 0.7383, 0.5, 0.8786], ["O", "1b", 0.7687, 0.5, 0.3598], ["O", "2c", 0.4978, 0.2729, 0.1078], ["O", "2c", 0.5082, 0.238, 0.6347], ["O", "2c", 0.9877, 0.2476, 0.6166], ["O", "2c", 0.9986, 0.2709, 0.1321]], "relaxed_in": "r²SCAN+U (U = 2.5 eV on Fe)", "starting_structure": "a guess, made by putting other elements into another crystal's structure, and relaxing or resizing it with learned potentials"}, "ground_state": {"method": "r²SCAN+U", "program": "dft", "energy_above_hull_meV_per_atom": 16, "magnetic_order": "ferrimagnetic"}, "notes_on_the_results": {"notes": ["With so small a gap the electrons are smeared by 0.15 eV, as a metal's are, which can put some of them across it.", "The band gap in r²SCAN+U is too small for Born charges, so the LO–TO splitting is left out near Γ, and the top of each band of modes may be too low. So may the highest frequency, and any gap between the bands may be too wide or not be real.", "The zone's boundary is listed only where a wave doubles the cell. The softest mode there has 47% of its kinetic energy on Fe, 22% on O, 20% on Zn and 11% on Ga, and moves the atoms mostly along a. Zn moves furthest.", "The spectrum has no gap wider than 6 cm⁻¹.", "Its d or f orbitals are ordered, and how its modes split depends on which of their states the search found.", "The remaining notes are on the crystal's structure and ground state.", "The crystal's relaxation began in space group P-4m2 with 28 atoms in the primitive cell, and didn't keep that symmetry.", "Against the structure on which the magnetic orders were first compared, the lowest one's relaxation shifts atoms by up to 0.07 Å."]}, "run_times": {"this_property": ["r²SCAN+U single point, 151 runs (56 atoms, 96 k-points, spin-polarised): 3.1 to 8.6 min each on 16 vCPUs, summing to 14 h.", "r²SCAN+U single point, 222 runs (112 atoms, 48 k-points, spin-polarised): 4.8 to 25 min each on 32 vCPUs, summing to 36 h.", "The DFT code, 46 runs: 5.7 to 21 min each on 32 vCPUs, summing to 7.2 h.", "A run, 3 runs: 1 to 3 s each on 4 vCPUs (Intel Xeon), summing to 6 s.", "Together these used 1605 vCPU-hours."]}}